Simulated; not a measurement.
{"film": "amorphous InGaZnO₄ (cooled at 3 K/ps)", "defect": "one added H", "method": "Plane-wave PAW DFT in VASP 6.6.1, with the potentials In_d, Ga_d_GW, Zn, O and H, at 450 eV, in a periodic amorphous cell of about 72 metal atoms, made self-consistent at the one k-point (¼, ¼, ¼). Each run begins with a rough one in PBEsol, which in a charged cell gives a BRMIX warning, as it starts from neutral atoms. Every run is a single point at a structure that r²SCAN relaxed in our DFT code, in a cell that a learned potential had quenched. A defect's structure is a minimum from a search about one site. It needn't be the lowest there, nor its charge the stable one. The cell has one defect for about 100 O, and a uniform background cancels any charge. Its O are matched to the perfect film's by the least movement, which also names any vacant site, and a distance from the defect is from the nearest of that site and its H. r²SCAN and LAK are meta-GGAs, and HSE06 is a screened hybrid. A shift is a core electron's binding energy, as XPS sees it, less its element's mean in the perfect cell. An initial-state shift has no hole, and is that of the depth of r²SCAN's 1s level, for the metals too. A shift with the hole comes from the cost in total energy of taking an electron from one atom's O 1s, In 3d, Ga 2p or Zn 2p shell and out of the cell, while the valence electrons relax, without spin, and the atoms and the other core electrons are held. That cost less the 1s level's depth is set against its mean over eight O, or two atoms of that metal, drawn at random from the perfect cell, and the difference is added to the initial-state shift. A defect's cell is aligned with the perfect one on the levels of the half of the atoms that lie furthest from the defect. The atoms described are any hydroxyl's O, the nearest metal to any H on metal and, where electrons are trapped, the nearby metal or pair of metals whose spheres gain most s electrons in r²SCAN. Beside an H, those must also match the metals that hold the electrons in our DFT code. If that leaves no O or no metal, the most changed one is added, which is that within 4 Å whose 1s level the defect moves most, up or down. In, Ga and Zn count as bonded to O within 2.65, 2.35 and 2.5 Å, and to H within 2.45, 2.2 and 2.25, and H to O within 1.3.", "film's_making": "The film is modelled by 8 cubic, periodic and stoichiometric cells of 168 atoms, with no surface and no hydrogen of their own. A learned potential cooled each from a melt, at 3 K/ps from 1,900 to 700 K, at no pressure. r²SCAN relaxed the cells to zero pressure, though a cube keeps a shear stress of about 1 GPa, and aged them: it put a vacancy (neutral, and +2) or a proton at each O, or a hydride beside each metal atom, relaxed, undid that and relaxed again, and kept any form that was over 0.04 eV lower with no O–O or metal–metal bond. A wider search can still find lower ones. A sputtered or ALD film isn't made so, and its structure may differ.", "known_errors": "An initial-state shift can have the wrong sign beside a defect: in our first 450 or so defects, r²SCAN's hole added 0.4 to 1.0 eV at a hydroxyl, and took 0.3 to 1.0 eV from a metal with trapped electrons, 0.2 ± 0.1 from a hydride's metal and 0.1 ± 0.2 from an O beside a vacancy. Beside a charged defect that was alone, with no free carriers, the shifts would be roughly 0.2 eV higher for each positive charge and lower for each negative one, which can be 100% of them, and that isn't added. The few drawn atoms leave the zero of the shifts with a hole unsure by about 0.04 eV, or 8% of a shift of 0.5 eV. In five defects' cells, a cutoff of 600 eV or four k-points moved r²SCAN's shifts by at most 0.01 eV, or 2% of their mean size. Between gases, such shifts were within about 5% of those of PySCF with all electrons, though each metal had only two or three gases. No larger cell was tried, and no second code has repeated a film.", "lab_check": "Against hydroxyls' measured O 1s shifts in eight crystalline hydroxides and oxyhydroxides, r²SCAN's were 14% (0.16 eV) off on average, mostly too small, which passes our bar of 25%. LAK's and HSE06's were 12% off. In amorphous InGaZnO₄, ZnGa₂O₄ and ZnAl₂O₄, seven separations of O 1s from a metal's line, less the same in that metal's own oxide, were 92% (0.23 eV) off in r²SCAN, which misses that bar, though the sources themselves scatter by 0.1 to 0.3 eV. The shifts of metal–metal bonds in GaSe and InSe had the right sign and were 33% too small, but are too few for a test. No shift at a vacancy or a hydride was checked.", "series": "XPS shifts: added H atoms in amorphous InGaZnO₄ (cooled at 3 K/ps)", "cell": {"name": "cell 1, site 120", "atoms_with_no_defect": "In24 Ga24 Zn24 O96", "side_Å": 12.86, "film's_density_g/cm³": 5.88}, "charge": "+1", "hydrogen_is": "a hydroxyl", "atoms_within_4_Å_of_the_defect_or_described_below,_by_their_numbers_in_this_cell,_xyz_in_Å": "H 168: 0.00 0.00 0.00; O 88: 0.75 0.18 0.59; O 115: -0.27 -1.87 -1.01; Zn 50: -1.90 -1.49 -0.09; Zn 59: 1.53 2.00 -0.20; In 13: 1.42 -2.20 0.26; O 106: -2.66 0.36 0.25; In 22: 0.28 1.26 2.46; O 166: -0.20 2.77 -0.94; O 108: 0.59 0.29 -3.10; O 107: 2.72 -1.29 -1.14; Ga 40: 2.28 0.00 -2.43; O 98: -0.86 -0.30 3.21; O 72: -1.59 2.24 1.90; In 17: -2.15 2.65 -0.14; O 151: 2.07 2.16 1.81; Zn 66: -0.08 2.14 -2.78; O 120: 2.76 1.62 -1.69; In 19: -2.74 0.33 2.42; O 147: 0.64 -3.09 2.00; O 127: -2.10 -2.98 1.15; In 10: -0.58 -2.33 -3.01", "atoms": [{"line": "O 1s of atom 88", "is": "a hydroxyl's O", "neighbours_(and_how_many_O_each_metal_has)": "Zn at 2.13 Å (5 O), In at 2.21 Å (5 O), In at 2.49 Å (6 O); H at 0.970 Å", "from_the_defect_Å": 0.97, "in_the_perfect_film": "Zn at 1.97 Å (4 O), In at 2.08 Å (5 O), In at 2.17 Å (6 O)", "moved_from_there_Å": 0.18, "initial-state_shift_in_r²SCAN_eV": 1.04, "of_which_the_change_from_the_perfect_film_eV": 1.46, "shift_with_the_hole_eV": {"r²SCAN": 1.54, "LAK": 1.7, "HSE06": 1.58}}, {"line": "In 3d of atom 13", "is": "the most changed metal within 4 Å", "neighbours": "O at 2.10, 2.12, 2.14, 2.16, 2.20 and 2.49 Å; nearest metal Ga at 3.34 Å", "from_the_defect_Å": 2.63, "in_the_perfect_film": "O at 2.13, 2.13, 2.14, 2.17, 2.19 and 2.40 Å; nearest metal Zn at 3.22 Å", "moved_from_there_Å": 0.23, "initial-state_shift_in_r²SCAN_eV": 0.14, "of_which_the_change_from_the_perfect_film_eV": 0.38, "shift_with_the_hole_eV": {"r²SCAN": 0.16, "LAK": 0.15, "HSE06": 0.15}}], "other_atoms_within_4_Å": {"columns": "the atom (and its neighbours), its distance from the defect in Å, its initial-state shift in r²SCAN, and the change in that from the perfect film, in eV", "rows": ["O 115 (In2Zn) 2.15 0.18 0.42", "Zn 50 (4 O) 2.42 0.49 0.15", "Zn 59 (5 O, was 4 O) 2.53 0.28 -0.02", "O 106 (In3Zn) 2.70 0.68 0.07", "In 22 (5 O) 2.78 0.58 0.34", "O 166 (InGaZn2) 2.93 0.24 -0.11", "O 108 (InGaZn) 3.17 0.35 0.02", "O 107 (In3Ga) 3.22 0.36 0.15", "Ga 40 (4 O) 3.33 0.18 0.02", "O 98 (In2Ga) 3.33 0.30 0.25", "O 72 (In3Ga) 3.34 0.56 0.13", "In 17 (5 O) 3.42 0.51 0.01", "O 151 (InGaZn2) 3.50 0.64 0.18", "Zn 66 (4 O) 3.51 0.15 -0.06", "O 120 (InGaZn2) 3.62 0.41 0.04", "In 19 (5 O) 3.67 0.29 0.10", "O 147 (InGa2) 3.73 0.12 0.18", "O 127 (InGa2Zn) 3.82 0.02 0.09", "In 10 (5 O) 3.86 0.18 0.18"]}, "initial-state_shifts_in_r²SCAN_of_the_cell's_95_O_other_than_a_hydroxyl's": {"mean_change_from_the_perfect_film_of_the_11_within_4_Å_eV": 0.13, "greatest_eV": {"here": 0.92, "at_the_same_sites_in_the_perfect_film": 0.87}, "number_over_+0.8_eV": {"here": 2, "at_the_same_sites_in_the_perfect_film": 1}}, "rough_addition_to_the_shifts_beside_the_defect_if_it_were_alone,_with_no_background_or_free_carriers,_as_a_point_charge_in_the_film's_calculated_static_permittivity_eV": 0.2, "mean_seconds_for_one_hole_on_16_vCPUs,_with_the_last_two_starting_from_r²SCAN's_orbitals": {"the start in PBEsol": 228, "r²SCAN": 375, "LAK": 456, "HSE06": 2722}, "run_times": ["r²SCAN ground state, with core levels and field gradients, in VASP, 2 runs (168 to 169 atoms): 471 to 548 s each on 16 vCPUs (Intel Xeon).", "single points with a core hole in r²SCAN, then LAK, then HSE06, in VASP, 2 runs (169 atoms): 3,665 to 3,901 s each on 16 vCPUs (AMD EPYC).", "LAK ground state, with core levels and field gradients, in VASP (169 atoms): 903 s on 16 vCPUs (AMD EPYC).", "HSE06 ground state, with core levels and field gradients, in VASP (169 atoms): 3,818 s on 16 vCPUs (AMD EPYC)."]}